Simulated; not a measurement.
{"formula": "Y2ScCu4Ge2Si2", "space_group": "Immm", "property": "electric field gradients and quadrupole couplings", "method": {"name": "r²SCAN", "program": "dft", "known_error": "In our tests on 74 crystals, 83 quadrupole couplings of various elements lay typically 10% from the measured ones, and within 25% four times in five, though small ones can be far off."}, "notes": ["The gradients are for atoms at rest. Vzz is the tensor's principal value of largest size. A coupling is the size of eQVzz/h, for the isotope's tabulated quadrupole moment Q (Stone, IAEA, INDC(NDS)-0833, 2021)."], "caution": "Some of these results are doubtful; see the notes after them.", "structure": {"cell": {"a": 4.109, "b": 6.452, "c": 13.678}, "sites": [["Y", "4i", 0, 0, 0.3706], ["Sc", "2b", 0, 0.5, 0.5], ["Cu", "8l", 0, 0.1908, 0.1748], ["Ge", "4g", 0, 0.2986, 0], ["Si", "4j", 0.5, 0, 0.2133]], "relaxed_in": "r²SCAN", "starting_structure": "a calculated one from the Open Quantum Materials Database"}, "values": {"sites": {"Y": {"Vzz_1e21_V_per_m2": 3.4, "asymmetry": 0.06}, "Sc": {"Vzz_1e21_V_per_m2": -1.53, "asymmetry": 0.67, "isotope": "45Sc", "quadrupole_coupling_size_MHz": 8.15, "highest_NQR_line_MHz": 1.66}, "Cu": {"Vzz_1e21_V_per_m2": -2.17, "asymmetry": 0.57, "Vzz_axis": "at 58° to its shortest bond (to Si)", "isotope": "63Cu", "quadrupole_coupling_size_MHz": 11.5, "highest_NQR_line_MHz": 6.07}, "Ge": {"Vzz_1e21_V_per_m2": 9.49, "asymmetry": 0.5, "isotope": "73Ge", "quadrupole_coupling_size_MHz": 45.0, "highest_NQR_line_MHz": 7.34}, "Si": {"Vzz_1e21_V_per_m2": 2.42, "asymmetry": 0.43}}}, "ground_state": {"method": "r²SCAN", "program": "dft", "energy_above_hull_meV_per_atom": 28, "magnetic_order": "none"}, "notes_on_the_results": {"notes": ["By Löwdin's projections, Cu's d orbitals hold 9.70 electrons, and dxy + dx²−y² − (dxz + dyz)/2 − dz² is +0.01, with z along the axis of Vzz. These counts move charge from anions to cations, so they compare only between sites with like neighbours, and to about 0.03 electron. A positive imbalance makes Vzz more positive, but uneven p orbitals, which aren't counted, often outweigh it.", "At Y, Sc, Ge and Si, a coarser mesh of k-points may change the gradient by up to a quarter, or by 0.04 × 10²¹ V/m² where it is small."]}, "run_times": {"this_property": ["r²SCAN single point with electric field gradients (11 atoms, 1,080 k-points): 17 s on 16 vCPUs (AMD EPYC).", "r²SCAN single point with electric field gradients (11 atoms, 480 k-points): 35 s on 4 vCPUs (AMD EPYC).", "r²SCAN single point (11 atoms, 480 k-points): 50 s on 4 vCPUs (AMD EPYC).", "Together these used 10 vCPU-minutes."]}}